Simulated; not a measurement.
{"formula": "Sc6IrTe2", "space_group": "P-62m", "property": "orbital make-up of the electronic states", "method": {"name": "r²SCAN, with Löwdin's projections of the states", "program": "our DFT code", "known_error": "In our tests on 61 crystals, our DFT code and VASP agreed within 0.05 eV on a centre and 1 point on a share nine times in ten, but another choice of orbitals often changes a share by 10 to 60% of itself, and typically moves a centre by 0.1 eV, or by 0.3 for an early metal's d and 0.7 for a metal's p."}, "notes": ["Our DFT code projects the states on free atoms' orbitals, made orthogonal by Löwdin's method, and our own script averages over energy, so counts and shares are approximate.", "A shell's centre is the mean energy of the middle 80% of its filled states, over all its element's atoms, and its marks are the means around their 10% and 90% points. Its count includes its share of the bonds, so a formally empty shell has one too.", "Energies are from the Fermi level, and states are counted down to −12 eV, or −17 for Sc 3d, Te 5s and Te 5p. A shell may have gaps between its marks, so its centre is a mean and needn't be a level. Weight in a distant band can pull a mark far out, and the centre too.", "Densities of states are of both spins, and are converged to about 5%, except beside narrow peaks and in dips. Those at the Fermi level are averaged over about 0.1 eV, so beside a steep edge they take in its tail.", "The rest of the states lies in shells that aren't named, such as most elements' outer s, or in no orbital, as between the atoms. Most metals' empty p shells aren't projected on, so their neighbours' counts and shares take in part of that weight.", "The d shell of Sc is wide enough to take in part of the neighbours' states, so its weight in the filled states and at the Fermi level can be too high.", "These states are calculated without spin–orbit coupling, which would split Ir 5d and Te 5p."], "caution": "The crystal's structure or ground state is in some doubt; see the notes after the results.", "values": {"filled_shells": {"Sc 3d": {"electrons_per_atom": 1.9, "centre_eV": -1.74, "lower_mark_eV": -4.8, "upper_mark_eV": -0.2}, "Ir 5d": {"electrons_per_atom": 8.1, "centre_eV": -3.18, "lower_mark_eV": -3.6, "upper_mark_eV": -2.5}, "Te 5s": {"electrons_per_atom": 1.7, "centre_eV": -12.84, "lower_mark_eV": -13.2, "upper_mark_eV": -11.3}, "Te 5p": {"electrons_per_atom": 4.6, "centre_eV": -4.66, "lower_mark_eV": -5.9, "upper_mark_eV": -2.8}}, "states_at_the_fermi_level_per_eV_per_atom": 0.93, "mean_states_per_eV_per_atom_in_ranges_from_the_fermi_level": {"−1.5 to 0 eV": 0.72, "−0.3 to 0 eV": 1.0, "0 to 0.3 eV": 0.95, "0 to 1.5 eV": 0.95}, "shares_at_the_fermi_level_percent": {"Sc 3d": 81, "Ir 5d": 5, "Te 5p": 1, "the rest": 13}, "states_at_the_fermi_level_per_eV_per_atom_of_its_element": {"Sc 3d": 1.13, "Ir 5d": 0.42, "Te 5s": 0.006, "Te 5p": 0.057}}, "structure": {"cell": {"a": 7.747, "c": 3.832}, "sites": [["Sc", "3f", 0.3874, 0, 0], ["Sc", "3g", 0.7597, 0, 0.5], ["Ir", "1a", 0, 0, 0], ["Te", "2d", "1/3", "2/3", 0.5]], "relaxed_in": "r²SCAN", "starting_structure": "a calculated one from the Materials Cloud three-dimensional crystals database, as copied in the data set Massive Atomic Diversity"}, "ground_state": {"method": "r²SCAN", "program": "our DFT code", "energy_above_hull_meV_per_atom": 8, "magnetic_order": "ferromagnetic", "kind_of_order_is_decided_in_this_method": false}, "notes_on_the_results": {"notes": ["Within 1.5 eV of the Fermi level the density of states, per eV and atom and averaged over about 0.1 eV, is highest (1.29) at the upper end of that range. Within 1.5 eV of the Fermi level it is lowest (0.48) at −1.35 eV.", "The remaining notes are on the crystal's structure and ground state.", "The magnetic order is undecided, since the lowest states are too close to rank with confidence. DFT often gives a metal weak moments that the real one lacks, so this one's may not be real."]}, "run_times": {"this_property": ["Our DFT code, r²SCAN single point with density of states, 2 runs (9 atoms, 1,700-point k-mesh for the density of states, spin-polarised): 39 s (324 k-points) and 49 s (896 k-points) on 16 vCPUs (AMD EPYC)."]}}